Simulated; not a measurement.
{"formula": "ZnMnGa4Se8", "space_group": "C2", "property": "relaxed structure and formation energy", "method": {"name": "r²SCAN+rVV10", "program": "dft", "known_error": "On compounds with a large volume per atom in our tests, it missed measured formation enthalpies by 0.06 eV per atom and volumes by 1.7% on average. Its competing phases and elements may have used one too. Put on one zero, their energies agreed within 0.13 meV per atom in nine of ten, but about one magnetic run in fifty ended in another state."}, "notes": ["A learned potential took the relaxation's first steps, and DFT finished it. No distortion of lower symmetry was looked for, except any that an order of spins or orbitals brings, so the crystal may be unstable against one.", "The hull is built from a list of measured and predicted phases of these elements, in the same method. Most of those were relaxed by a learned potential and then loosely by DFT, which in a few left the potential's cell as it was.", "In our tests the cohesive energies of 22 transition metals missed by 0.4 eV per atom on average, and a compound carries its elements' errors in proportion.", "A label such as Ga1 counts that element's sites, in the structure's order.", "The relaxed crystal is itself among the listed phases, one from the Materials Project.", "Its gap is called direct or indirect in the zone of the magnetic cell, which is twice as large as the crystal's primitive cell and folds its bands.", "Without a U, the gap in r²SCAN+rVV10 of a compound with moments on an open d shell can be several times too narrow.", "r²SCAN+rVV10 can choose the wrong magnetic order, or give one to a crystal that really has none."], "structure": {"cell": {"a": 7.892, "b": 10.853, "c": 7.894, "beta": 90.03}, "sites": [["Zn", "2a", 0, 0, 0], ["Mn", "2b", 0, 0.4986, 0.5], ["Ga", "2a", 0, 0.4984, 0], ["Ga", "2b", 0, 0.0002, 0.5], ["Ga", "4c", 0.2497, 0.2494, 0.7533], ["Se", "4c", 0.0103, 0.8673, 0.7467], ["Se", "4c", 0.0125, 0.3633, 0.2413], ["Se", "4c", 0.2425, 0.1354, 0.4904], ["Se", "4c", 0.2455, 0.6313, 0.9871]], "relaxed_in": "r²SCAN+rVV10", "before_relaxation": {"source": "a calculated one from the Alexandria database", "space_group": "C2", "cell": {"a": 8.015, "b": 11.049, "c": 8.016, "beta": 90.02}, "sites": [["Zn", "2a", 0, 0, 0], ["Mn", "2b", 0, 0.4997, 0.5], ["Ga", "2a", 0, 0.4993, 0], ["Ga", "2b", 0, 0, 0.5], ["Ga", "4c", 0.2498, 0.2497, 0.7528], ["Se", "4c", 0.01, 0.8674, 0.7466], ["Se", "4c", 0.0108, 0.3658, 0.2438], ["Se", "4c", 0.2441, 0.1339, 0.4915], ["Se", "4c", 0.246, 0.6318, 0.9877]]}}, "values": {"formation_energy_eV_per_atom": -0.765, "energy_above_hull_meV_per_atom": 1, "cohesive_energy_eV_per_atom": 3.54, "band_gap_eV": 1.98, "gap_is_direct": true, "least_direct_gap_eV": 1.98, "density_g_per_cm3": 5.06, "volume_Å3_per_atom": 24.15, "magnetic_order": "antiferromagnetic", "kind_of_order_is_decided_in_this_method": true, "net_moment_μB_per_formula_unit": 0.0, "dimensions_of_bonding": 3, "is_polar": true, "nearest_neighbours_Å": {"Ga–Se": 2.41, "Zn–Se": 2.47, "Mn–Se": 2.52}, "neighbours": {"Zn": "4 Se at 2.47 Å [ZnSe₄ tetrahedron]", "Mn": "4 Se at 2.52 Å [MnSe₄ tetrahedron]", "Ga1, Ga2 and Ga3": "4 Se at 2.41 to 2.43 Å [GaSe₄ tetrahedron, angles 105 to 117°]", "Se1 and Se4": "2 Ga at 2.42 to 2.43 Å and 1 Zn at 2.47 Å", "Se2 and Se3": "2 Ga at 2.41 to 2.42 Å and 1 Mn at 2.52 Å"}, "shortest_distances_of_other_pairs_Å": {"Ga–Ga": 3.87, "Zn–Ga": 3.87, "Mn–Ga": 3.9}, "lowest_mixture_of_other_formulas": [{"formula": "MnGa2Se4", "space_group": "I-4", "share_of_atoms": 0.5, "formation_energy_eV_per_atom": -0.77, "structure_is_from": "the Materials Project"}, {"formula": "ZnGa2Se4", "space_group": "I-4", "share_of_atoms": 0.5, "formation_energy_eV_per_atom": -0.76, "structure_is_from": "the Materials Project"}], "energy_above_that_mixture_meV_per_atom": 1}, "notes_on_the_results": {"notes": ["Through its 4 Se, Zn shares corners with 8 Ga. Through its 4 Se, Mn shares corners with 8 Ga. Through its 4 Se, each Ga shares corners with 2 Zn, 2 Mn and 4 Ga (Ga–Se–Ga 107 to 108°).", "The formation energy is relative to hcp Zn, antiferromagnetic δ-Mn (lower in r²SCAN+rVV10 than its usual form), α-Ga and trigonal Se.", "Another structure of this formula, one from the Materials Project in space group P-4, lies 1 meV per atom above the crystal, which counts as a tie, and has nearly the same volume."]}, "run_times": {"relaxation_and_ground_state": ["The learned potential PET-OMat, first guess at the structure, which DFT may not use (14 atoms): 8 s on 4 vCPUs (AMD EPYC).", "r²SCAN+rVV10 single point, 5 runs (14 atoms, spin-polarised): from 23 s (32 k-points, light settings) to 33 s (30 k-points) on 4 vCPUs (AMD EPYC), summing to 2.3 min.", "r²SCAN+rVV10 single point, 7 runs (spin-polarised): from 13 s (28 atoms, 16 k-points, light settings) to 68 s (28 atoms, 64 k-points) on 16 vCPUs (AMD EPYC), summing to 3.0 min.", "r²SCAN+rVV10 relaxation (14 atoms, 30 k-points, spin-polarised, 5 steps): 22 s on 16 vCPUs (AMD EPYC).", "r²SCAN+rVV10 single point with band energies, 4 runs (28 atoms, 64 k-points, spin-polarised): from 1.7 min (bands at 15 k-points) to 2.8 min (bands at 79 k-points) on 16 vCPUs (AMD EPYC), summing to 8.3 min.", "Together these used 3.3 vCPU-hours."]}}